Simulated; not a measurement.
{"formula": "Ca4AlTi3Si4O19F", "space_group": "P-1", "property": "Bader charges", "method": {"name": "r²SCAN, with Bader's analysis of the density", "program": "our DFT code", "known_error": "In our tests on over 100 crystals, our DFT code's and VASP's mean charges of an element differed by 0.01 e in the median, and by about 0.3 e at most, in perchlorates, where our DFT code's match a calculation with all the electrons."}, "notes": ["Sites are numbered by element in the order of the structure's list, and are given only where an element's atoms differ by 0.05 e or more.", "A Bader charge is not an oxidation state: in a salt it's usually smaller, and in an alloy it also counts how the atoms share the space.", "Our own script averages the atoms' charges, and gives any maximum of the density on a bond between two like atoms of a non-metal or metalloid to those atoms.", "The remaining notes are on the crystal's structure and ground state.", "In a wide-gap oxide of Ti, V, Nb, Ta, Mo or W, the gap in r²SCAN is typically 0 to 15% below the measured edge of absorption, by our tests."], "structure": {"cell": {"a": 5.418, "b": 7.016, "c": 19.793, "alpha": 89.07, "beta": 83.59, "gamma": 75.81}, "sites": [["Ca", "2i", 0.0874, 0.3293, 0.417], ["Ca", "2i", 0.1623, 0.4204, 0.8355], ["Ca", "2i", 0.3364, 0.0828, 0.6692], ["Ca", "2i", 0.4194, 0.1641, 0.0815], ["Al", "1a", 0, 0, 0], ["Al", "1c", 0, 0.5, 0], ["Ti", "1f", 0.5, 0, 0.5], ["Ti", "1h", 0.5, 0.5, 0.5], ["Ti", "2i", 0.2509, 0.2472, 0.2483], ["Ti", "2i", 0.2512, 0.7468, 0.2473], ["Si", "2i", 0.1019, 0.8289, 0.4193], ["Si", "2i", 0.1439, 0.9249, 0.8338], ["Si", "2i", 0.3508, 0.5818, 0.6717], ["Si", "2i", 0.3965, 0.6689, 0.0754], ["O", "2i", 0.0652, 0.2077, 0.1681], ["O", "2i", 0.0662, 0.7278, 0.6892], ["O", "2i", 0.0913, 0.1088, 0.7811], ["O", "2i", 0.0951, 0.7438, 0.3434], ["O", "2i", 0.1494, 0.0043, 0.9104], ["O", "2i", 0.158, 0.6448, 0.4718], ["O", "2i", 0.1611, 0.514, 0.2306], ["O", "2i", 0.1827, 0.0254, 0.563], ["O", "2i", 0.1861, 0.5358, 0.0736], ["O", "2i", 0.3097, 0.4631, 0.9423], ["O", "2i", 0.3122, 0.9608, 0.4206], ["O", "2i", 0.3278, 0.8617, 0.026], ["O", "2i", 0.3407, 0.9791, 0.265], ["O", "2i", 0.3445, 0.4968, 0.5958], ["O", "2i", 0.4025, 0.7497, 0.1523], ["O", "2i", 0.4068, 0.3978, 0.7241], ["O", "2i", 0.41, 0.2678, 0.4827], ["O", "2i", 0.4295, 0.7799, 0.8154], ["O", "2i", 0.4392, 0.2861, 0.3271], ["F", "2i", 0.0797, 0.2337, 0.018]], "relaxed_in": "r²SCAN", "starting_structure": "a calculated one from the Materials Project"}, "values": {"mean_charges_e": {"Ca": 1.64, "Al": 2.62, "Ti": 2.4, "Si": 3.31, "O": -1.51, "F": -0.91}, "charges_of_unlike_sites_e": {"O1": -1.55, "O2": -1.53, "O3": -1.55, "O4": -1.54, "O5": -1.66, "O6": -1.54, "O7": -1.2, "O8": -1.53, "O9": -1.66, "O10": -1.67, "O11": -1.55, "O12": -1.66, "O13": -1.2, "O14": -1.53, "O15": -1.53, "O16": -1.55, "O17": -1.2, "O18": -1.54, "O19": -1.54}, "mean_basin_volumes_Å3": {"Ca": 11.8, "Al": 3.2, "Ti": 6.7, "Si": 2.8, "O": 14.2, "F": 11.4}}, "ground_state": {"method": "r²SCAN", "program": "our DFT code", "energy_above_hull_meV_per_atom": 3, "magnetic_order": "none"}, "run_times": {"this_property": ["Our DFT code, r²SCAN single point with Bader charges (64 atoms, 60 k-points): 61 s on 16 vCPUs (AMD EPYC)."]}}